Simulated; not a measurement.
{"formula": "Gd3CdAlS7", "space_group": "P6_3", "property": "surface energy and band edges", "of": {"face": "(1 1 -2 0)", "termination": "Gd, with GdS3 at 0.73 Å, S at 1.00 Å, Gd at 2.24 Å and S at 2.37 Å beneath it as cut"}, "method": {"name": "r²SCAN on a slab, with HSE06 for the band edges that are marked so", "program": "dft", "known_error": "Magnets with a gap are untested, and on ten faces of other crystals ionisation energies were on average 0.8 eV too low in r²SCAN and 0.4 eV off in HSE06, and up to 1.7 and 1.1 too low."}, "notes": ["The slab was started in the crystal's magnetic order, and no other was tried at the face.", "The band edges are the crystal's own, and leave out the face's states in the gap.", "The moments are sizes, for each element's outermost atoms, however deep those lie. Each is within a sphere whose radius is about 0.4 of its atom's shortest bond, so a change in that bond at the face changes the value by that alone.", "The cut isn't flat, but goes round some atoms.", "The slab's atoms weren't shaken in DFT, so any distortion that orders the orbitals at the face may have been missed. In our tests with a U on six faces whose ions have a choice of orbitals, shaking lowered two surface energies, by 12 and 23%.", "The slab is bare and stoichiometric. A learned potential (PET-OMat, with Tb for Gd) chose its cut and starting positions, from which r²SCAN relaxed it, with its middle held. A reconstruction may have been missed.", "The remaining notes are on the crystal's structure and ground state.", "The gap in r²SCAN is typically 20 to 30% too narrow, by our tests.", "r²SCAN can choose the wrong magnetic order, or give one to a crystal that really has none."], "caution": "Some of these results are doubtful; see the notes after them.", "values": {"surface_energy_J_per_m2": 0.73, "ionisation_energy_eV": 4.86, "electron_affinity_eV": 2.32, "ionisation_energy_hse06_eV": 5.16, "electron_affinity_hse06_eV": 1.85, "gap_at_face_eV": 2.06, "empty_surface_states_below_conduction_bottom_eV": 0.48, "tensile_surface_stress_averaged_over_directions_N_per_m": 0.1, "outer_atoms_move_out_from_slab_middle_A": {"Gd": -0.49}, "moment_within_spheres_of_topmost_atoms_μB": {"Gd": 6.93}, "their_moment_within_spheres_in_the_crystal_μB": {"Gd": 6.98}}, "structure": {"cell": {"a": 9.806, "c": 6.263}, "sites": [["Gd", "6c", 0.1525, 0.3818, 0], ["Cd", "2a", 0, 0, 0.316], ["Al", "2b", "1/3", "2/3", 0.4234], ["S", "2b", "1/3", "2/3", 0.7835], ["S", "6c", 0.0957, 0.5734, 0.2683], ["S", "6c", 0.1104, 0.2556, 0.5837]], "relaxed_in": "r²SCAN", "starting_structure": "a calculated one from the Materials Project", "slab": {"atoms": 120, "thickness_A": 24.5, "surface_cell": {"a": 6.26, "b": 16.98, "gamma": 90.0}}}, "ground_state": {"method": "r²SCAN", "program": "dft", "energy_above_hull_meV_per_atom": 46, "magnetic_order": "antiferromagnetic", "kind_of_order_is_decided_in_this_method": false}, "notes_on_the_results": {"notes": ["The cut breaks 13.2 Gd–S (2.78 to 3.05 Å) bonds per nm², besides 1.9 Gd–Cd (3.46 Å) contacts, for the two new faces together.", "Another cut of this face, which the learned potential puts about as low or lower, wasn't calculated to the end or failed a check.", "The remaining notes are on the crystal's structure and ground state.", "The magnetic order is undecided, since the lowest states are too close to rank with confidence."]}, "run_times": {"this_property": ["The learned potential PET-OMat, first guess at the structure, which DFT may not use (24 atoms): 8 s on 4 vCPUs (AMD EPYC).", "The learned potential PET-OMat, screening and relaxations of candidate slabs, 6 runs: from 58 s (at most 96 atoms, 1 face) to 4.9 min (at most 96 atoms, 13 faces) on 16 vCPUs, summing to 18 min.", "r²SCAN single point, 19 runs (spin-polarised): from 15 s (24 atoms, 30 k-points) to 6.7 min (120 atoms, 8 k-points, cell with vacuum) on 16 vCPUs, summing to 59 min.", "r²SCAN single point, 2 runs (24 atoms, spin-polarised): 60 s (42 k-points) and 63 s (36 k-points) on 4 vCPUs.", "r²SCAN single point, 3 runs (spin-polarised, cell with vacuum): from 12 min to 18 min (both of those: 96 atoms, 30 k-points) on 32 vCPUs (Intel Xeon), summing to 48 min.", "r²SCAN single point (48 atoms, 12 k-points, spin-polarised, cell with vacuum): 5 s on one H100 GPU.", "r²SCAN relaxation in a fixed cell (48 atoms, 6 k-points, spin-polarised, cell with vacuum, 5 steps): 6 s on one H100 GPU.", "r²SCAN relaxation in a fixed cell, 7 runs (spin-polarised, cell with vacuum): from 68 s (72 atoms, 3 k-points, 5 steps) to 11 min (96 atoms, 4 k-points, 7 steps) on 16 vCPUs, summing to 37 min.", "r²SCAN single point with band energies, 5 runs (spin-polarised): from 48 s (24 atoms, 36 k-points, bands at 1 k-point) to 26 min (120 atoms, 8 k-points, bands at 17 k-points, cell with vacuum) on 16 vCPUs (Intel Xeon), summing to 65 min.", "HSE06 single point with band energies (24 atoms, 16 k-points, bands at 4 k-points, spin-polarised): 1.8 min on 32 vCPUs (AMD EPYC).", "HSE06 single point, 2 runs (spin-polarised, cell with vacuum): 4.9 min (48 atoms, 4 k-points) and 6.4 min (72 atoms, 2 k-points) on 16 vCPUs (Intel Xeon).", "Together these used 77 vCPU-hours and 11 s of an H100.", "These runs were for 7 cuts of its faces together."]}}